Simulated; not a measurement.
{"formula": "Ca2Cu4AsP3", "space_group": "P-4m2", "property": "optical response and colour of a metal", "method": {"name": "r²SCAN", "program": "dft", "known_error": "In our tests on 21 metals, its reflectance near 633 nm missed the measured one by 4 percentage points in the median, but by 19 to 28 in copper, TiN and AuAl₂, and in an earlier test by 38 in VN."}, "notes": ["The spectrum is that of independent particles, without local fields or spin–orbit coupling. The free electrons' damping isn't calculated, but taken as 0.1 eV. The transitions between bands are smeared by 0.1 eV, and their lifetimes, which would smooth peaks and dips, are left out.", "A reflectance is a flat surface's at normal incidence, and the colour is that of its mirror reflection in daylight. They and ε are means over polarisations. The film is free-standing and has that mean ε, and the sunlight is AM1.5G. The sphere is far smaller than the wavelength, and a value for a range is a mean over photon energy. The dip is the lowest clear local minimum from 390 to 750 nm, and its place is only rough.", "r²SCAN puts the filled d bands of Cu too high, so any transitions from them begin too low, in a true metal by some tenths of an eV.", "The lowest plasmon is taken as the first energy at which ε₁ rises through zero with an ε₂ under 2, or under 5 if that zero is sharp. The strongest peak of energy loss can lie far higher. Over 8 eV ε₁ often grazes zero, so the plasmon can be many eV wide, and another zero could have counted. Its energy hasn't been tested against measurement."], "structure": {"cell": {"a": 4.039, "c": 9.905}, "sites": [["Ca", "2g", 0, 0.5, 0.2395], ["Cu", "1a", 0, 0, 0], ["Cu", "1b", 0.5, 0.5, 0], ["Cu", "2g", 0, 0.5, 0.637], ["As", "1c", 0.5, 0.5, 0.5], ["P", "1d", 0, 0, 0.5], ["P", "2g", 0, 0.5, 0.8667]], "relaxed_in": "r²SCAN", "starting_structure": "a calculated one from the Alexandria database"}, "values": {"unscreened_plasma_energy_of_free_electrons_eV": 4.67, "least_unscreened_plasma_energy_over_polarisations_eV": 2.18, "polarisation_of_plasmon_and_onset": "across c", "lowest_plasmon_eV": 16.13, "interband_onset_eV": null, "reflectance_percent": {"450 nm": 38, "550 nm": 31, "633 nm": 37, "650 nm": 41}, "permittivity_at_633_nm": {"ε1": 4.9, "ε2": 4.0}, "dip_in_reflectance": {"wavelength_nm": 580, "reflectance_percent": 29}, "interband_ε2": {"0.5 eV": 39, "0.75 eV": 20, "1 eV": 14, "1.25 eV": 7.9, "1.5 eV": 5.2, "2 eV": 3.8, "3 eV": 14, "5 eV": 7.9}, "colour_CIELAB": {"L*": 64, "a*": 3, "b*": -8, "C*": 8}, "sunlight_absorbed_by_an_opaque_piece_percent": 49, "daylight_through_a_10_nm_film_percent": 49, "width_of_hyperbolic_range_eV": 0.81, "absorption_of_a_small_sphere_in_water_um2_per_um3": {"400 to 700 nm": 16, "700 to 1350 nm": 6.7}, "mean_interband_ε2_from_800_to_2500_nm": 15}, "ground_state": {"method": "r²SCAN", "program": "dft", "energy_above_hull_meV_per_atom": 37, "magnetic_order": "none"}, "notes_on_the_results": {"notes": ["The free electrons' plasma energy is 4.67 eV (5.5 across c and 2.2 along c). The plasmon is given for light polarised across c, where the crystal conducts best. That polarisation's ε₁ first rises through zero at 2.02 eV, but with an ε₂ of 4.4 that is too damped to count as a plasmon. With such a loss a zero counts only if its width is under a fifth of its energy, and this one's width is 0.51 eV. The lowest zero that is sharp, or has little loss, is the plasmon at 16.13 eV.", "Up to 8 eV, the mean ε₂ of the transitions between bands has local peaks of 14 at 3.2 eV and 7.4 at 6.9 eV. For light polarised across c, the ε₂ of the transitions between bands is already over 1 at 0.3 eV, the lowest energy that is looked at, so no onset is given. A clear window, in which it stays under 1 just above the plasmon, is looked for only where the plasmon lies under 5 eV.", "At 633 nm, by axis, ε is −1.1 + 4.4i across c and 17 + 3.2i along c.", "Between 0.5 and 5 eV, a small sphere of it in water absorbs with its most prominent peak at 1.86 eV, where its cross-section for each volume is 30 μm² per μm³ and ε is −3.1 + 4.5i for the polarisation that absorbs most. By 5 eV that cross-section has risen further, to 63. The sphere's plasmon needs ε₁ near −3.5 and a small ε₂.", "From 0.96 eV to 1.77 eV the crystal is hyperbolic: ε₁ is negative for one polarisation and positive for another, and in both larger in size than ε₂. The loss matters least at 1.28 eV, where ε is −20 + 11i across c and 9.5 + 2.3i along c. Its lower end is set by the positive ε₁, and just beyond it ε is 3.7 + 3.7i along c. Its upper end is set by the negative ε₁, and just beyond it ε is −4.8 + 4.8i across c."]}, "run_times": {"this_property": ["r²SCAN single point with independent-particle optics (10 atoms, 384 k-points, 192-point k-mesh for the optics, 124 bands, k·p interpolation between the k-points): 77 s on 4 vCPUs (AMD EPYC)."]}}